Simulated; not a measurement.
{"title": "GeCl₄(g) + H* → GeCl₃* + HCl(g), at a surface Ge atom on H-covered Ge(110)", "sort": "exchange with a surface group", "process": "epitaxy on Ge from the vapour, or its doping, pretreatment or contamination", "equation": "GeCl₄(g) + H* → GeCl₃* + HCl(g)", "surface": "H-covered Ge(110): unreconstructed. Each dangling bond bears H. The site is a surface Ge atom. In the equation, * marks a group on the surface.", "molecules": ["germanium tetrachloride"], "series": [{"series": "exchange with a surface group, as the reaction changes (crystal: Ge; face: (110); cover of the other sites: H; at a surface Ge atom)", "what_changes": "the reaction", "here": "GeCl₄(g) + H* → GeCl₃* + HCl(g)"}, {"series": "exchange with a surface group, as the crystal changes (reaction: GeCl₄(g) + H* → GeCl₃* + HCl(g); face: (110); cover of the other sites: H)", "what_changes": "the crystal", "here": "Ge, at a surface Ge atom"}, {"series": "exchange with a surface group, as the face changes (reaction: GeCl₄(g) + H* → GeCl₃* + HCl(g); crystal: Ge; cover of the other sites: H; at a surface Ge atom)", "what_changes": "the face", "here": "(110)"}], "method": {"slab": "The slab has 5 atomic layers, and was built at the bulk's r²SCAN+rVV10 lattice constants. Its lowest layer is held, as is the underside's ending of H. The top's reconstruction and cover were chosen, and weren't tested against others. For this record DFT relaxed all but the 24 held atoms of the slab's 84 (Ge₆₀H₂₄), in a periodic cell of 12.00 by 11.31 Å at 90° (1.36 nm²) that is 27.5 Å high.", "dft": "Plane-wave PAW DFT in our DFT code, with a cutoff of 510 eV (around which the plane waves fade out), a 2×2 mesh of k-points shifted from Γ by 0.5 and 0.5 of a step, Gaussian smearing of 0.02 eV and a dipole correction. Each gas is one molecule in a box, at the same cutoff. Structures were converged on r²SCAN+rVV10's own forces, to 0.03 eV/Å unless a doubt says otherwise, by our optimiser, in which a learned potential only chooses the next point. Each energy is then a single point with a search for lower electronic states, magnetic ones included. The values in HSE06-D3(BJ), rev-vdW-DF2 and RPBE are such single points on r²SCAN+rVV10's structures, and not those methods' own minima or saddles. RPBE has no dispersion term, so can put a state that dispersion binds, as it does a large adsorbed molecule, far too high.", "search": "Paths were searched with the potential PET-MAD (PET-MAD-S 1.6, learned from r²SCAN without spin), with D3(BJ) added. From 1 choice of reacting atoms it relaxed 300 poses with the bonds half made, tried to climb from 18 of them to saddles, and drove the bonds from 30 other starts, and found 5 paths, repeats included. One of the lowest paths was then tried in DFT. Each saddle has a negative curvature in DFT, and was followed down on both sides. A lower path, or another reaction altogether, may exist. Any barrier between the gas and the path's start wasn't searched for in DFT.", "clusters": "A value “on a cluster” is the slab's in HSE06-D3(BJ), plus the named method's less HSE06-D3(BJ)'s on H10Cl4Ge5, which is cut from each structure around the reacting atoms, with H on its 7 cut bonds. A gas is its own cluster. Those runs are our DFT code's, all-electron and scalar-relativistic, with the functionals in x2c-TZVPPall with added diffuse functions, and with no counterpoise correction. Whatever the cluster leaves out, such as most of a molecule's binding by dispersion, stays the hybrid's. As a test of the cut, the change from r²SCAN+rVV10 to HSE06-D3(BJ) in the barrier differs by 0.04 eV between cluster and slab, or 2% of that value.", "zero_point_terms": "They are harmonic, from the vibrations of 12 atoms at and around the reacting bonds, with all the others held. Each is for r²SCAN+rVV10's own states, and needn't suit a method whose value is between others.", "warnings": "The optimiser's points go through the program's interface for dynamics, which can warn of a trajectory's energy whenever the search jumps to an unrelated structure. A real change of electronic state at a given structure shows against its single point, and is then listed as a doubt."}, "known_errors": ["This sort of step hasn't been checked against measurements. Where 17 of our saddles' energies from the gas were set against experiments, mostly for small molecules on silicon and metals, r²SCAN+rVV10 was off by 0.38 eV on average (70% of their mean size), and too low in 16. On the same structures the error was 0.30 eV (55%) in rev-vdW-DF2, 0.28 eV (51%) in RPBE.", "In 94 random steps of this kind, a second search with two to four times the tries found a path more than 0.1 eV lower, or one with no barrier, in 6, where barriers averaged 1.0 eV. Six slower ones hadn't ended, and neither search can find a mechanism that wasn't among its routes.", "On our structures, mostly of non-metals, VASP's single points repeated 133 of r²SCAN+rVV10's barriers to 0.008 eV on average (1% of their mean size), and 159 reaction energies to 0.012 eV (1%). A finer k-mesh moved such values by under 0.01 eV on average (under 1%), and by 0.17 eV at most.", "Energies are electronic ones, extrapolated to no smearing, with no zero-point, thermal or entropy terms and no spin–orbit coupling. They hold for this slab and coverage, and the slab's size wasn't varied for this case."], "reacting_bonds": {"site_and_mechanism": "the two bonds swap partners", "bonds_to_form": ["Ge85–Ge8", "Cl86–H83"], "bonds_to_break": ["Ge85–Cl86", "Ge8–H83"]}, "outcome": "One saddle was found on the path.", "values": [{"quantity": "barrier", "definition": "The energy of the saddle less that of the adsorbed complex. The path itself starts 0.09 eV above the latter, and no barrier between those two was calculated.", "eV": {"r²SCAN+rVV10": 2.14, "HSE06-D3(BJ)": 2.25, "rev-vdW-DF2": 1.87, "RPBE": 2.42, "ωB97M-V on a cluster": 2.64}, "agreement": "The slab's 3 methods with dispersion span 0.38 eV, or 18% of r²SCAN+rVV10's value.", "zero_point_term_to_add_eV": {"r²SCAN+rVV10": -0.09}}, {"quantity": "saddle's energy from the gas", "definition": "The energy of the saddle less that of the reactants apart. It's negative where the saddle lies below the gas's level.", "eV": {"r²SCAN+rVV10": 1.84, "HSE06-D3(BJ)": 1.8, "rev-vdW-DF2": 1.58, "RPBE": 2.6, "ωB97M-V on a cluster": 2.23}, "agreement": "The slab's 3 methods with dispersion agree on the sign, and span 0.26 eV, or 14% of r²SCAN+rVV10's value. RPBE, without dispersion, has the same sign as r²SCAN+rVV10.", "zero_point_term_to_add_eV": {"r²SCAN+rVV10": -0.08}}, {"quantity": "reverse barrier", "definition": "The energy of the saddle less that of the path's end.", "eV": {"r²SCAN+rVV10": 2.26, "HSE06-D3(BJ)": 2.49, "rev-vdW-DF2": 2.11, "RPBE": 2.35, "ωB97M-V on a cluster": 2.77}, "agreement": "The slab's 3 methods with dispersion span 0.38 eV, or 17% of r²SCAN+rVV10's value.", "zero_point_term_to_add_eV": {"r²SCAN+rVV10": -0.08}}, {"quantity": "largest rise", "definition": "Each method's own largest rise from one state to a later one, between the reactants and the products, among the states that it calculated. In r²SCAN+rVV10 it's from the adsorbed complex to the saddle.", "eV": {"r²SCAN+rVV10": 2.14, "HSE06-D3(BJ)": 2.25, "rev-vdW-DF2": 1.87, "RPBE": 2.6, "ωB97M-V on a cluster": 2.64}, "agreement": "The slab's 3 methods with dispersion span 0.38 eV, or 18% of r²SCAN+rVV10's value.", "zero_point_term_to_add_eV": {"r²SCAN+rVV10": -0.09}}, {"quantity": "adsorption energy", "definition": "The energy of the adsorbed complex less that of the reactants apart. It's negative where the gas binds, before it reacts. Only places near the reacting sites were searched.", "eV": {"r²SCAN+rVV10": -0.31, "HSE06-D3(BJ)": -0.44, "rev-vdW-DF2": -0.29, "RPBE": 0.17, "ωB97M-V on a cluster": -0.41}, "agreement": "The slab's 3 methods with dispersion agree on the sign, and span 0.15 eV, or 48% of r²SCAN+rVV10's value. RPBE, without dispersion, has the opposite sign to r²SCAN+rVV10.", "zero_point_term_to_add_eV": {"r²SCAN+rVV10": 0.01}}, {"quantity": "reaction energy", "definition": "The energy of the products apart less that of the reactants apart. It's negative where the step releases energy. The surface after was relaxed from this path's end, and may not be in its lowest form.", "eV": {"r²SCAN+rVV10": -0.17, "HSE06-D3(BJ)": -0.42, "rev-vdW-DF2": -0.28, "RPBE": 0.22, "ωB97M-V on a cluster": -0.3}, "agreement": "The slab's 3 methods with dispersion agree on the sign, and span 0.25 eV, or 147% of r²SCAN+rVV10's value. RPBE, without dispersion, has the opposite sign to r²SCAN+rVV10.", "zero_point_term_to_add_eV": {"r²SCAN+rVV10": -0.04}}, {"quantity": "reaction energy before anything leaves", "definition": "The energy of the path's end less that of the reactants apart.", "eV": {"r²SCAN+rVV10": -0.43, "HSE06-D3(BJ)": -0.69, "rev-vdW-DF2": -0.53, "RPBE": 0.25, "ωB97M-V on a cluster": -0.54}, "agreement": "The slab's 3 methods with dispersion agree on the sign, and span 0.26 eV, or 60% of r²SCAN+rVV10's value. RPBE, without dispersion, has the opposite sign to r²SCAN+rVV10.", "zero_point_term_to_add_eV": {"r²SCAN+rVV10": 0.0}}, {"quantity": "desorption energy of what leaves", "definition": "The energy of the products apart less that of the path's end. It includes the surface's relaxation afterwards, and no barrier to it was searched for.", "eV": {"r²SCAN+rVV10": 0.26, "HSE06-D3(BJ)": 0.27, "rev-vdW-DF2": 0.25, "RPBE": -0.03, "ωB97M-V on a cluster": 0.24}, "agreement": "The slab's 3 methods with dispersion agree on the sign, and span 0.02 eV, or 8% of r²SCAN+rVV10's value.", "zero_point_term_to_add_eV": {"r²SCAN+rVV10": -0.04}}], "rate_constants": {"about": "log₁₀ of rates in s⁻¹ over one saddle at one site, by harmonic transition-state theory. Each takes its method's energies, and r²SCAN+rVV10's quantum vibrations of the atoms that the zero-point terms cover, with those under 50 cm⁻¹ raised to that. The spread is that of the methods with dispersion. It isn't the whole error, since tunnelling, other paths, anharmonic motion and the other atoms' entropy are left out. None is given where a barrier is too low for the theory, or from a molecule that the method binds by under 3kT. They haven't been checked against measurements, and aren't rates of growth or etching.", "tables": [{"of": "From the gas over the saddle. It's for a free site and an ideal gas at 1 Torr, and holds while adsorbed molecules mostly desorb again. None is given where they would mostly fill the site.", "rates": [{"celsius": 300, "log10_per_second": {"r²SCAN+rVV10": -13.5, "HSE06-D3(BJ)": -13.2, "rev-vdW-DF2": -11.2, "RPBE": -20.2, "ωB97M-V on a cluster": -16.9}, "spread_in_decades": 5.7}, {"celsius": 400, "log10_per_second": {"r²SCAN+rVV10": -11.0, "HSE06-D3(BJ)": -10.7, "rev-vdW-DF2": -9.1, "RPBE": -16.7, "ωB97M-V on a cluster": -13.9}, "spread_in_decades": 4.8}, {"celsius": 500, "log10_per_second": {"r²SCAN+rVV10": -9.1, "HSE06-D3(BJ)": -8.9, "rev-vdW-DF2": -7.5, "RPBE": -14.1, "ωB97M-V on a cluster": -11.7}, "spread_in_decades": 4.2}]}, {"of": "From the adsorbed complex over the saddle. The molecule can desorb instead, so this doesn't rank gases by how readily they react.", "rates": [{"celsius": 300, "log10_per_second": {"r²SCAN+rVV10": -4.7, "HSE06-D3(BJ)": -5.6, "rev-vdW-DF2": -2.3, "RPBE": null, "ωB97M-V on a cluster": -9.0}, "spread_in_decades": 6.7}, {"celsius": 400, "log10_per_second": {"r²SCAN+rVV10": -1.9, "HSE06-D3(BJ)": -2.7, "rev-vdW-DF2": 0.1, "RPBE": null, "ωB97M-V on a cluster": -5.6}, "spread_in_decades": 5.7}, {"celsius": 500, "log10_per_second": {"r²SCAN+rVV10": 0.1, "HSE06-D3(BJ)": -0.5, "rev-vdW-DF2": 1.9, "RPBE": null, "ωB97M-V on a cluster": -3.1}, "spread_in_decades": 5.0}]}, {"of": "Backwards from the path's end over the saddle. The molecule can desorb instead, so this doesn't rank gases by how readily they react.", "rates": [{"celsius": 300, "log10_per_second": {"r²SCAN+rVV10": -7.0, "HSE06-D3(BJ)": -9.0, "rev-vdW-DF2": -5.6, "RPBE": null, "ωB97M-V on a cluster": -11.4}, "spread_in_decades": 5.8}, {"celsius": 400, "log10_per_second": {"r²SCAN+rVV10": -4.1, "HSE06-D3(BJ)": -5.8, "rev-vdW-DF2": -3.0, "RPBE": null, "ωB97M-V on a cluster": -7.9}, "spread_in_decades": 4.9}, {"celsius": 500, "log10_per_second": {"r²SCAN+rVV10": -2.0, "HSE06-D3(BJ)": -3.5, "rev-vdW-DF2": -1.0, "RPBE": null, "ωB97M-V on a cluster": -5.3}, "spread_in_decades": 4.3}]}]}, "states": {"about": "All of these are r²SCAN+rVV10's, unless a key names another method. An atom's number is its place in the cell, and a bonded neighbour is any atom within about 1.3 times the sum of the covalent radii, which at a saddle can be a mere contact. Energies count from the surface before the step, with any arriving gas far away. An imaginary wavenumber is from DFT's curvature along a direction that the optimiser's model gave, so its size is a lower limit. Stiff vibrations are the harmonic ones above 1300 cm⁻¹, of the atoms around the reacting bonds alone. Bader's charges are left out where their basins were doubtful, and on a slab with covalent bonds between like atoms, where their signs can mislead. Löwdin's are on another scale, and are too positive by the electrons that their orbitals miss, as their mean shows. A slab's gap and edges are those of the whole thin slab at its k-points, surface states and underside included, so they aren't the material's own. Those points omit Γ, so they can overstate even the slab's gap, and serve only to compare states. Where a molecule has no bound empty level, its LUMO is a state of its box. The dipole is the whole cell's, and is positive where its positive end is on top.", "in_order": [{"state": "the surface before the step", "is": "a minimum", "lengths_Å": {"Ge8–H83": 1.54}, "stiff_vibrations_per_cm": [2039, 2039, 2045], "bonded_neighbours_Å": {"Ge8": "H83 1.54, Ge5 2.43, Ge4 2.43, Ge20 2.44", "H83": "Ge8 1.54"}, "loewdin_charges_e": {"Ge8": 0.09, "H83": -0.02, "mean of all atoms": 0.03}, "gap_eV": {"r²SCAN+rVV10": 2.12, "HSE06-D3(BJ)": 2.48}, "band_edges_from_the_vacuum_eV": {"r²SCAN+rVV10": {"highest_filled": -4.96, "lowest_empty": -2.84}, "HSE06-D3(BJ)": {"highest_filled": -5.13, "lowest_empty": -2.65}}, "dipole_e_Å": 0.01}, {"state": "the arriving gas", "is": "a molecule of GeCl₄", "lengths_Å": {"Ge85–Cl86": 2.11}, "bonded_neighbours_Å": {"Ge85": "Cl86 2.11, Cl87 2.11, Cl88 2.11, Cl89 2.11", "Cl86": "Ge85 2.11"}, "loewdin_charges_e": {"Ge85": 1.06, "Cl86": -0.19, "mean of all atoms": 0.06}, "homo_lumo_gap_eV": {"r²SCAN+rVV10": 5.29, "HSE06-D3(BJ)": 6.33}}, {"state": "the adsorbed complex", "is": "a minimum off the path, the lowest that was found with the gas whole, which may lie at another site", "energy_eV": -0.31, "lengths_Å": {"Ge85–Cl86": 2.12, "Ge85–H83": 3.22, "Cl87–H83": 3.05}, "stiff_vibrations_per_cm": [2047, 2050, 2067], "bonded_neighbours_Å": {"H83": "Ge8 1.54", "Ge85": "Cl88 2.12, Cl89 2.12, Cl87 2.12, Cl86 2.12", "Cl86": "Ge85 2.12", "Cl87": "Ge85 2.12"}, "loewdin_charges_e": {"H83": -0.04, "Ge85": 1.05, "Cl86": -0.19, "Cl87": -0.19, "mean of all atoms": 0.03}, "gap_eV": {"r²SCAN+rVV10": 1.6, "HSE06-D3(BJ)": 2.13}, "dipole_e_Å": 0.02}, {"state": "the path's start", "is": "a minimum", "energy_eV": -0.22, "lengths_Å": {"Ge85–Ge8": 4.98, "Cl86–H83": 2.94, "Ge85–Cl86": 2.12, "Ge8–H83": 1.54}}, {"state": "the saddle", "is": "a saddle", "energy_eV": 1.84, "lengths_Å": {"Ge85–Ge8": 2.65, "Cl86–H83": 2.03, "Ge85–Cl86": 2.46, "Ge8–H83": 1.61}, "angles_deg": {"Cl86–Ge85–Ge8": 84, "H83–Ge8–Ge85": 68, "Ge85–Cl86–H83": 68, "Ge8–H83–Cl86": 140}, "imaginary_wavenumber_per_cm": 291, "stiff_vibrations_per_cm": [1390, 2102, 2103], "bonded_neighbours_Å": {"Ge8": "H83 1.61, Ge5 2.44, Ge4 2.44, Ge85 2.65, Ge20 2.69", "H83": "Ge8 1.61", "Ge85": "Cl87 2.16, Cl88 2.16, Cl89 2.27, Cl86 2.46, Ge8 2.65", "Cl86": "Ge85 2.46"}, "loewdin_charges_e": {"Ge8": -0.05, "H83": 0.09, "Ge85": 0.86, "Cl86": -0.36, "mean of all atoms": 0.03}, "gap_eV": {"r²SCAN+rVV10": 0.66, "HSE06-D3(BJ)": 0.98}, "dipole_e_Å": -0.92}, {"state": "the path's end", "is": "a minimum", "energy_eV": -0.43, "lengths_Å": {"Ge85–Ge8": 2.47, "Cl86–H83": 1.29, "Ge85–Cl86": 4.54, "Ge8–H83": 5.26}, "stiff_vibrations_per_cm": [2072, 2073, 2801], "bonded_neighbours_Å": {"Ge8": "Ge4 2.44, Ge5 2.44, Ge85 2.47, Ge20 2.47", "H83": "Cl86 1.29", "Ge85": "Cl87 2.16, Cl89 2.16, Cl88 2.19, Ge8 2.47", "Cl86": "H83 1.29"}, "loewdin_charges_e": {"Ge8": 0.0, "H83": 0.25, "Ge85": 0.76, "Cl86": -0.2, "mean of all atoms": 0.03}, "gap_eV": {"r²SCAN+rVV10": 1.93, "HSE06-D3(BJ)": 2.34}, "dipole_e_Å": -0.55}, {"state": "the surface after the step", "is": "a minimum", "lengths_Å": {"Ge85–Ge8": 2.47}, "stiff_vibrations_per_cm": [2071, 2073], "bonded_neighbours_Å": {"Ge8": "Ge5 2.44, Ge4 2.44, Ge85 2.47, Ge20 2.47", "Ge85": "Cl88 2.16, Cl87 2.16, Cl89 2.17, Ge8 2.47"}, "loewdin_charges_e": {"Ge8": 0.0, "Ge85": 0.77, "mean of all atoms": 0.03}, "gap_eV": {"r²SCAN+rVV10": 1.98, "HSE06-D3(BJ)": 2.38}, "band_edges_from_the_vacuum_eV": {"r²SCAN+rVV10": {"highest_filled": -5.64, "lowest_empty": -3.66}, "HSE06-D3(BJ)": {"highest_filled": -5.82, "lowest_empty": -3.44}}, "dipole_e_Å": -0.51}, {"state": "the leaving gas", "is": "a molecule of HCl", "lengths_Å": {"Cl86–H83": 1.28}, "stiff_vibrations_per_cm": [2974], "bonded_neighbours_Å": {"H83": "Cl86 1.28", "Cl86": "H83 1.28"}, "loewdin_charges_e": {"H83": 0.28, "Cl86": -0.19, "mean of all atoms": 0.05}, "homo_lumo_gap_eV": {"r²SCAN+rVV10": 7.77, "HSE06-D3(BJ)": 8.29}}]}, "structures": {"about": "Positions in Å of the reacting groups and the atoms that hold them, with the vacuum along +z. The slab is periodic in its plane, so two bonded atoms may be printed a cell apart. The minima and saddles are r²SCAN+rVV10's.", "the path's start": "Ge4 2.00 4.26 15.20; Ge5 6.00 4.26 15.20; Ge8 4.00 5.65 15.18; Ge20 4.00 7.07 13.21; H83 4.00 6.58 16.40; Ge85 3.99 6.26 20.12; Cl86 4.00 8.03 18.96; Cl87 5.72 6.22 21.34; Cl88 2.26 6.22 21.33; Cl89 4.00 4.56 18.86", "the saddle": "Ge4 1.91 4.23 15.16; Ge5 6.09 4.23 15.16; Ge8 4.00 5.47 15.37; Ge20 4.00 7.11 13.24; H83 4.00 6.98 15.92; Ge85 4.01 5.56 18.01; Cl86 4.00 8.00 17.67; Cl87 5.90 5.75 19.03; Cl88 2.16 5.76 19.10; Cl89 4.00 3.29 18.12", "the path's end": "Ge4 1.95 4.20 15.17; Ge5 6.05 4.20 15.17; Ge8 4.00 5.53 15.18; Ge20 4.00 7.11 13.28; H83 3.33 9.23 18.86; Ge85 4.02 6.10 17.58; Cl86 3.73 10.45 18.85; Cl87 5.72 7.13 18.43; Cl88 2.29 7.12 18.45; Cl89 4.00 4.19 18.59"}, "run_times": ["relaxations with the learned potential PET-MAD and D3(BJ) (84 atoms): 24 s on 8 vCPUs (AMD EPYC).", "search for the step's paths with the learned potential PET-MAD and D3(BJ), 2 runs (89 atoms): 4,379 to 6,899 s each on 16 vCPUs (AMD EPYC).", "r²SCAN+rVV10 relaxation in our DFT code, with the learned potential PET-MAD choosing the steps, 5 runs (84 to 89 atoms): 66 to 204 s each on 16 vCPUs (AMD EPYC, Intel Xeon).", "r²SCAN+rVV10 single point in our DFT code, with a search for lower electronic states, 8 runs (84 to 89 atoms): 119 to 480 s each on 16 vCPUs (AMD EPYC, Intel Xeon, Intel Xeon 6975P-C).", "r²SCAN+rVV10 relaxation of a molecule in our DFT code, with the learned potential PET-MAD choosing the steps, 3 runs (2 to 5 atoms): 16 to 20 s each on 8 vCPUs (AMD EPYC, Intel Xeon).", "r²SCAN+rVV10 single point of a molecule in our DFT code, with a search for lower electronic states, 3 runs (2 to 5 atoms): 20 to 27 s each on 8 vCPUs (AMD EPYC, AMD EPYC 9755, Intel Xeon).", "r²SCAN+rVV10 search for saddles and their ends in our DFT code, with the learned potential PET-MAD choosing the steps, 2 runs (89 atoms): 1,058 to 6,444 s each on 16 vCPUs (AMD EPYC).", "search for the lowest product with the learned potential PET-MAD and D3(BJ) (89 atoms): 152 s on 16 vCPUs (AMD EPYC).", "rev-vdW-DF2 single point of a molecule in our DFT code, with a search for lower electronic states, 3 runs (2 to 5 atoms): 12 to 14 s each on 8 vCPUs (AMD EPYC, AMD EPYC 9755, Intel Xeon).", "RPBE single point of a molecule in our DFT code, with a search for lower electronic states, 3 runs (2 to 5 atoms): 5 to 8 s each on 8 vCPUs (AMD EPYC, AMD EPYC 9755, Intel Xeon).", "HSE06-D3(BJ) single point of a molecule in our DFT code, with a search for lower electronic states, 3 runs (2 to 5 atoms): 15 to 18 s each on 8 vCPUs (AMD EPYC, AMD EPYC 9755, Intel Xeon).", "ωB97M-V single point of a molecule in our DFT code, with a search for lower electronic states, 2 runs (2 to 5 atoms): 49 to 93 s each on 8 vCPUs (Intel Xeon).", "rev-vdW-DF2 single point in our DFT code, with a search for lower electronic states, 3 runs (84 to 89 atoms): 66 to 121 s each on 16 vCPUs (AMD EPYC, Intel Xeon).", "RPBE single point in our DFT code, with a search for lower electronic states, 3 runs (84 to 89 atoms): 98 to 151 s each on 16 vCPUs (AMD EPYC, Intel Xeon).", "HSE06-D3(BJ) single point in our DFT code, with a search for lower electronic states (84 atoms): 19 s on one H200.", "ωB97M-V single point in our DFT code, with a search for lower electronic states (84 atoms): 58 s on one H200.", "HSE06-D3(BJ) single point in our DFT code, with a search for lower electronic states, 2 runs (87 to 89 atoms): 25 to 26 s each on one H100.", "ωB97M-V single point in our DFT code, with a search for lower electronic states, 2 runs (87 to 89 atoms): 62 to 68 s each on one H100.", "r²SCAN+rVV10 force constants by finite differences in our DFT code, 7 runs (84 to 89 atoms): 658 to 2,080 s each on 16 vCPUs (AMD EPYC, AMD EPYC 9755, Intel Xeon).", "r²SCAN+rVV10 force constants by finite differences in our DFT code, 3 runs (2 to 5 atoms): 33 to 67 s each on 8 vCPUs (AMD EPYC, AMD EPYC 9755, Intel Xeon).", "rev-vdW-DF2 single points on 4 structures in our DFT code, with a search for lower electronic states (89 atoms): 799 s on 16 vCPUs (Intel Xeon).", "RPBE single points on 4 structures in our DFT code, with a search for lower electronic states (89 atoms): 652 s on 16 vCPUs (Intel Xeon).", "HSE06-D3(BJ) single points on 4 structures in our DFT code, with a search for lower electronic states (89 atoms): 98 s on one H100.", "single points of a molecule or a capped cluster in HSE06-D3(BJ), ωB97M-V, r²SCAN+rVV10, in a triple-zeta basis, in our DFT code, 7 runs (2 to 19 atoms): 5 to 62 s each on 8 vCPUs (AMD EPYC, AMD EPYC 9755, Intel Xeon)."]}